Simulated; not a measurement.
{"formula": "TiICl2", "space_group": "P-1", "property": "a calculation that gave no result", "of": {"calculation": "magnetocrystalline anisotropy", "settings": {"functional": "r2SCAN", "self-consistent": false}}, "method": {"name": "magnetocrystalline anisotropy, for the crystal as relaxed in r²SCAN+U+rVV10 (U = 1.4 eV on Ti)", "program": "dft"}, "notes": ["The remaining notes are on the crystal's structure and ground state.", "In our tests on five chlorides and bromides, the gap in r²SCAN with a U was up to 1.5 eV too narrow.", "r²SCAN+U+rVV10 can choose the wrong magnetic order, or give one to a crystal that really has none.", "A U can give moments to a compound with one d electron that really has none, as it does the metal SrVO₃, and VO₂, whose ions really pair."], "caution": "The crystal's structure or ground state is in some doubt; see the notes after the results.", "structure": {"cell": {"a": 6.17, "b": 6.722, "c": 7.315, "alpha": 63.55, "beta": 66.81, "gamma": 62.92}, "sites": [["Ti", "2i", 0.1685, 0.1631, 0.5002], ["I", "2i", 0.2449, 0.5941, 0.2459], ["Cl", "2i", 0.0613, 0.7921, 0.7205], ["Cl", "2i", 0.4362, 0.0526, 0.7167]], "relaxed_in": "r²SCAN+U+rVV10 (U = 1.4 eV on Ti)", "starting_structure": "a calculated one, made by putting other elements into a structure from the Materials Project or the Crystallography Open Database and relaxing it with the learned potential PET-OMat"}, "ground_state": {"method": "r²SCAN+U+rVV10", "program": "dft", "energy_above_hull_meV_per_atom": 9, "magnetic_order": "ferromagnetic", "kind_of_order_is_decided_in_this_method": false}, "notes_on_the_results": {"notes": ["The anisotropy is not settled, since second variation couldn't be solved, and self-consistent runs alone aren't made for an order of so low a symmetry. The finest k-mesh has 80 points, with a smearing of 0.05 eV.", "The remaining notes are on the crystal's structure and ground state.", "The magnetic order is undecided, since the lowest states are too close to rank with confidence.", "The gap depends on the order: in r²SCAN+U+rVV10 and on the same k-points, another state, with opposed spins and no net moment, has a gap that is 0.07 eV wider."]}, "run_times": {"this_calculation": ["r²SCAN single point with force-theorem magnetic anisotropy, stopped by an error (8 atoms, 48 k-points, spin-polarised): 35 s on 16 vCPUs (Intel Xeon).", "r²SCAN single point, 2 runs (8 atoms, spin-polarised): 61 s (48 k-points) and 67 s (80 k-points) on 4 vCPUs (Intel Xeon).", "pymatgen, Ewald sums of magnetic dipoles: 1 s on 4 vCPUs (AMD EPYC).", "Together these used 18 vCPU-minutes."]}}